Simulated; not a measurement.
{"formula": "Mn(VO)2(PO4)2·4H2O", "space_group": "I4/m", "property": "orbital make-up of the electronic states", "method": {"name": "r²SCAN+U (U = 1.7 eV on Mn and 1 eV on V), with Löwdin's projections of the states", "program": "our DFT code", "known_error": "In our tests on eleven compounds of Cr to Ni, VASP's U, which acts on other orbitals than our DFT code's, gave the d states 1 to 9 points more of the valence edge, in one made the lowest empty state another band's, and moved the d states' centre up by up to 0.4 eV and the anion's p down by up to 0.6 in the five where those were compared, while another choice of orbitals often changes a share by 10 to 60% of itself."}, "notes": ["Our DFT code projects the states on free atoms' orbitals, made orthogonal by Löwdin's method, and our own script averages over energy, so counts and shares are approximate.", "A shell's centre is the mean energy of the middle 80% of its filled states, over all its element's atoms, and its marks are the means around their 10% and 90% points. Its count includes its share of the bonds, so a formally empty shell has one too.", "What a shell has below the lowest energy that is counted, as in the 2s bands of N, O and F, is left out, so its count can be short.", "Energies are from the valence-band top, and states are counted down to −12 eV. A shell may have gaps between its marks, so its centre is a mean and needn't be a level. Weight in a distant band can pull a mark far out, and the centre too.", "The U lowers the filled states of the shell that it acts on and raises the empty ones, so these figures depend on its size.", "The shares of the highest filled and the lowest empty state are means over any states that are degenerate with them. Those within 0.3 eV can differ, since a flatter band nearby can outweigh that state.", "The rest of the states lies in shells that aren't named, such as most elements' outer s, or in no orbital, as between the atoms. Most metals' empty p shells aren't projected on, so their neighbours' counts and shares take in part of that weight.", "The remaining notes are on the crystal's structure and ground state.", "In our tests on oxides, the gap in r²SCAN with a U missed measured ones by 0.5 eV on average, and was about as often too wide as too narrow.", "r²SCAN+U can choose the wrong magnetic order, or give one to a crystal that really has none."], "caution": "The crystal's structure or ground state is in some doubt; see the notes after the results.", "structure": {"cell": {"a": 6.263, "c": 13.539}, "sites": [["Mn", "2a", 0, 0, 0], ["V", "4e", 0, 0, 0.2765], ["H", "16i", 0.1212, 0.3187, 0.4414], ["P", "4d", 0, 0.5, 0.25], ["O", "4e", 0, 0, 0.158], ["O", "8h", 0.1922, 0.7115, 0], ["O", "16i", 0.0124, 0.3029, 0.3177]], "relaxed_in": "r²SCAN+U (U = 1.7 eV on Mn and 1 eV on V)", "starting_structure": "a calculated one from the Materials Project"}, "values": {"filled_shells": {"Mn 3d": {"electrons_per_atom": 5.1, "centre_eV": -2.14, "lower_mark_eV": -5.1, "upper_mark_eV": -0.3}, "V 3d": {"electrons_per_atom": 3.0, "centre_eV": -3.44, "lower_mark_eV": -6.6, "upper_mark_eV": 0.0}, "H 1s": {"electrons_per_atom": 0.4, "centre_eV": -8.06, "lower_mark_eV": -9.0, "upper_mark_eV": -5.2}, "P 3p": {"electrons_per_atom": 1.0, "centre_eV": -6.39, "lower_mark_eV": -7.4, "upper_mark_eV": -3.8}, "O 2p": {"electrons_per_atom": 5.0, "centre_eV": -4.33, "lower_mark_eV": -7.9, "upper_mark_eV": -2.1}}, "shares_within_0.3_eV_of_the_valence_band_top_percent": {"V 3d": 47, "O 2p": 29, "Mn 3d": 20, "P 3p": 1, "the rest": 3}, "shares_within_0.3_eV_of_the_conduction_band_bottom_percent": {"V 3d": 70, "O 2p": 24, "the rest": 5}, "shares_of_the_highest_filled_state_percent": {"V 3d": 68, "O 2p": 30, "P 3p": 1, "the rest": 1}, "shares_of_the_lowest_empty_state_percent": {"V 3d": 71, "O 2p": 22, "H 1s": 1, "the rest": 6}}, "ground_state": {"method": "r²SCAN+U", "program": "our DFT code", "energy_above_hull_meV_per_atom": 0, "magnetic_order": "antiferromagnetic", "kind_of_order_is_decided_in_this_method": false}, "notes_on_the_results": {"notes": ["The remaining notes are on the crystal's structure and ground state.", "The magnetic order is undecided, since the lowest states are too close to rank with confidence.", "The gap depends on the order: in r²SCAN+U and on the same k-points, another state, with a net moment of 7.0 μB per formula unit, has a gap that is 0.24 eV narrower.", "The electrons with a U may settle in several states, and this is the lowest that a search found in this cell."]}, "run_times": {"this_property": ["Our DFT code, r²SCAN+U single point with density of states (54 atoms, 48 k-points, 448-point k-mesh for the density of states, spin-polarised): 94 s on 16 vCPUs (AMD EPYC)."]}}